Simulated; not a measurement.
{"formula": "AgSnAsS4", "space_group": "Imma", "property": "electric field gradients and quadrupole couplings", "method": {"name": "r²SCAN", "program": "dft", "known_error": "In our tests on 74 crystals, 83 quadrupole couplings of various elements lay typically 10% from the measured ones, and within 25% four times in five, though small ones can be far off."}, "notes": ["The gradients are for atoms at rest. Vzz is the tensor's principal value of largest size. A coupling is the size of eQVzz/h, for the isotope's tabulated quadrupole moment Q (Stone, IAEA, INDC(NDS)-0833, 2021). A site's number counts its element's sites in the structure's order.", "Spin–orbit coupling is left out, which can move the gradients at and beside Sn. In our tests it moved some heavy elements' by next to nothing, and Bi's in Bi₂Se₃ by over half.", "The remaining notes are on the crystal's structure and ground state.", "r²SCAN puts Cu's and Ag's filled d levels too high, so such a compound's gap is typically 0.6 to 1.1 eV too narrow, and can close."], "caution": "Some of these results are doubtful; see the notes after them.", "values": {"sites": {"Ag": {"Vzz_1e21_V_per_m2": -0.43, "asymmetry": 0.67}, "Sn": {"Vzz_1e21_V_per_m2": -4.83, "asymmetry": 0.42}, "As": {"Vzz_1e21_V_per_m2": 1.04, "asymmetry": 0.4, "Vzz_axis": "towards a neighbouring S", "isotope": "75As", "quadrupole_coupling_size_MHz": 7.8, "highest_NQR_line_MHz": 4.0}, "S1": {"Vzz_1e21_V_per_m2": 3.62, "asymmetry": 0.02, "isotope": "33S", "quadrupole_coupling_size_MHz": 6.07, "highest_NQR_line_MHz": 3.04}, "S2": {"Vzz_1e21_V_per_m2": 3.2, "asymmetry": 0.81, "isotope": "33S", "quadrupole_coupling_size_MHz": 5.37, "highest_NQR_line_MHz": 2.97}}}, "structure": {"cell": {"a": 7.584, "b": 7.677, "c": 10.659}, "sites": [["Ag", "4e", 0, 0.25, 0.6339], ["Sn", "4a", 0, 0, 0], ["As", "4c", 0.25, 0.25, 0.25], ["S", "8h", 0, 0.0196, 0.2384], ["S", "8i", 0.2315, 0.25, 0.0051]], "relaxed_in": "r²SCAN", "starting_structure": "a calculated one from the Alexandria database"}, "ground_state": {"method": "r²SCAN", "program": "dft", "energy_above_hull_meV_per_atom": 53, "magnetic_order": "none"}, "notes_on_the_results": {"notes": ["By Löwdin's projections, As's p orbital along the axis of Vzz holds 0.83 electrons, and the two across it 0.84 each on average. These counts move charge from anions to cations, so they compare only between sites with like neighbours, and to about 0.03 electron. In our tests an imbalance of under 0.2 electron followed the gradient poorly.", "Where the asymmetry is near 1, Vzz's sign and axis say little."]}, "run_times": {"this_property": ["r²SCAN single point with electric field gradients (14 atoms, 5×5×5 k-mesh): 13 s on 4 vCPUs (AMD EPYC).", "r²SCAN single point (14 atoms, 5×5×5 k-mesh): 20 s on 4 vCPUs (AMD EPYC).", "Together these used 2.2 vCPU-minutes."]}}